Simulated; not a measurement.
{"formula": "Li2MnHfS4", "space_group": "P2/m", "property": "refractive index and optical absorption", "method": {"name": "r²SCAN by independent particles, moved to HSE06's gap, without excitons, local fields, phonons or spin–orbit coupling", "program": "dft", "known_error": "We have no test on magnets, and in our tests on 54 other crystals with direct gaps over 1.2 eV, it missed the refractive index measured below the gap by 3% on average."}, "notes": ["HSE06 can hold up moments and open a false gap in a compound that is really a metal, as many with one d electron or a mixed valence are.", "The onsets share the error of HSE06's gap. In our tests on eight chalcogenides of divalent manganese, HSE06 missed the measured gap by 0.3 eV on average, and was about 1 eV too narrow in the one oxide.", "The remaining notes are on the crystal's structure and ground state.", "r²SCAN can choose the wrong magnetic order, or give one to a crystal that really has none."], "caution": "Some of these results are doubtful; see the notes after them.", "values": {"refractive_index_at_long_wavelengths": 2.55, "electronic_permittivity": 6.51, "refractive_index_at_589_nm": 2.81, "refractive_index_at_589_nm_by_polarisation": {"nearly perpendicular to the ab plane": 2.56, "along b": 2.86, "at 7° from a": 2.99}, "birefringence_at_long_wavelengths": 0.23, "birefringence_at_589_nm": 0.43, "abbe_number": null, "onset_of_direct_absorption_at_1_per_μm_eV": 2.22, "onset_above_band_gap_eV": 0.97, "onset_of_direct_absorption_at_10_per_μm_eV": 2.73, "direct_absorption_at_589_nm_per_μm": 0.18, "efficiency_of_an_ideal_solar_cell_0.5_μm_thick_by_direct_absorption_percent": 11.0}, "structure": {"cell": {"a": 6.358, "b": 3.672, "c": 6.421, "beta": 109.12}, "sites": [["Li", "1a", 0, 0, 0], ["Li", "1e", 0.5, 0.5, 0], ["Mn", "1f", 0, 0.5, 0.5], ["Hf", "1g", 0.5, 0, 0.5], ["S", "2m", 0.2494, 0, 0.7352], ["S", "2n", 0.2609, 0.5, 0.2573]], "relaxed_in": "r²SCAN", "starting_structure": "a calculated one from the Alexandria database"}, "ground_state": {"method": "r²SCAN", "program": "dft", "energy_above_hull_meV_per_atom": 33, "magnetic_order": "antiferromagnetic"}, "notes_on_the_results": {"notes": ["Every transition is moved up by 0.79 eV, which makes the least direct gap 1.27 eV, as in HSE06. The band gap in HSE06 is 1.25 eV, and without phonons nothing is absorbed between the two.", "The transition across r²SCAN's least direct gap is forbidden or nearly so: its Kane energy 2|p|²/m is under 0.01 eV. The first transition at that point whose mean Kane energy is 1 eV or more lies 2.67 eV higher.", "Direct absorption that is under 1 per μm, but can still matter in a thick piece, begins at the least direct gap of 1.27 eV.", "Some polarisation reaches 1 per μm at 2.20 eV, and at 2.45 eV all of them do, a spread of 0.25 eV. The first polarisation lies at 3° from a and the last nearly perpendicular to the ab plane, 81° apart.", "Up to 8 eV, the mean ε₂, smoothed by 0.1 eV, has peaks of 2.7 at 2.9 eV, 7.5 at 4.3 eV and 8.6 at 7.2 eV.", "Light of 589 nm lies above the direct gap, so the index there is the real part of a complex one, which we haven't tested and which can change fast with the wavelength. The mean index rises by 0.2489 from 656 to 486 nm, for an Abbe number of 7.3, which doesn't count, since the crystal absorbs at or near those wavelengths.", "Sunlight (AM1.5G) offers 37.8 mA/cm² above the band gap of 1.25 eV, of which a film 500 nm thick on a mirror, with no reflection at its front, absorbs 13.0. With only the radiative loss of a perfect absorber with that gap, a film's efficiency would be 11.0%. That is as uncertain as the absorption near the edge.", "The shift exceeds the gap that it corrects, so the strength of the absorption near the edge is uncertain. Where that absorption is strong, the index is uncertain too, even at long wavelengths. In a magnet one shift for all transitions is crude, and those within an ion's own shell, which colour many such crystals, are missing.", "The remaining notes are on the crystal's structure and ground state.", "Without a U, the gap in r²SCAN of a compound with moments on an open d shell can be several times too narrow."]}, "run_times": {"this_property": ["HSE06 single point with band energies (16 atoms, 36 k-points, bands at 9 k-points, spin-polarised): 61 s on 16 vCPUs (Intel Xeon).", "r²SCAN single point with independent-particle optics (16 atoms, 128 k-points, 64-point k-mesh for the optics, 148 bands, k·p interpolation between the k-points, spin-polarised): 95 s on 16 vCPUs (Intel Xeon).", "r²SCAN single point with independent-particle optics (16 atoms, 128 k-points, 1 k-point for the optics, 40 empty bands, spin-polarised): 27 s on 16 vCPUs (Intel Xeon).", "Together these used 49 vCPU-minutes."]}}